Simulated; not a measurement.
{"formula": "TaMo2Fe9", "space_group": "R-3m", "property": "orbital make-up of the electronic states", "method": {"name": "r²SCAN, with Löwdin's projections of the states", "program": "our DFT code", "known_error": "In our tests on 61 crystals, our DFT code and VASP agreed within 0.05 eV on a centre and 1 point on a share nine times in ten, but another choice of orbitals often changes a share by 10 to 60% of itself, and typically moves a centre by 0.1 eV, or by 0.3 for an early metal's d and 0.7 for a metal's p."}, "notes": ["Our DFT code projects the states on free atoms' orbitals, made orthogonal by Löwdin's method, and our own script averages over energy, so counts and shares are approximate.", "A shell's centre is the mean energy of the middle 80% of its filled states, over all its element's atoms, and its marks are the means around their 10% and 90% points. Its count includes its share of the bonds, so a formally empty shell has one too.", "Energies are from the Fermi level, and states are counted down to −12 eV, or −17 for Ta 5d and Mo 4d. A shell may have gaps between its marks, so its centre is a mean and needn't be a level. Weight in a distant band can pull a mark far out, and the centre too.", "Densities of states are of both spins, and are converged to about 5%, except beside narrow peaks and in dips. Those at the Fermi level are averaged over about 0.1 eV, so beside a steep edge they take in its tail.", "The rest of the states lies in shells that aren't named, such as most elements' outer s, or in no orbital, as between the atoms. Most metals' empty p shells aren't projected on, so their neighbours' counts and shares take in part of that weight.", "These states are calculated without spin–orbit coupling, which would split Ta 5d.", "The remaining notes are on the crystal's structure and ground state.", "r²SCAN puts the magnetic metals Cr, Fe and Co too low in energy beside many of their compounds, so one that has been made can seem unstable, most of all where that element is among its competing phases.", "r²SCAN can give a metal moments that are too large, or that the real one lacks, and can choose the wrong order."], "values": {"filled_shells": {"Ta 5d": {"electrons_per_atom": 4.0, "centre_eV": -2.68, "lower_mark_eV": -4.9, "upper_mark_eV": -0.8}, "Mo 4d": {"electrons_per_atom": 5.4, "centre_eV": -2.44, "lower_mark_eV": -4.7, "upper_mark_eV": -0.5}, "Fe 3d": {"electrons_per_atom": 6.7, "centre_eV": -2.72, "lower_mark_eV": -4.8, "upper_mark_eV": -0.9}}, "states_at_the_fermi_level_per_eV_per_atom": 0.8, "mean_states_per_eV_per_atom_in_ranges_from_the_fermi_level": {"−1.5 to 0 eV": 1.06, "−0.3 to 0 eV": 0.62, "0 to 0.3 eV": 0.96, "0 to 1.5 eV": 0.87}, "shares_at_the_fermi_level_percent": {"Fe 3d": 55, "Mo 4d": 23, "Ta 5d": 10, "the rest": 11}, "states_at_the_fermi_level_per_eV_per_atom_of_its_element": {"Ta 5d": 0.99, "Mo 4d": 1.13, "Fe 3d": 0.59}}, "structure": {"cell": {"a": 4.784, "c": 23.559}, "sites": [["Ta", "3a", 0, 0, 0], ["Mo", "6c", 0, 0, 0.1471], ["Fe", "3b", 0, 0, 0.5], ["Fe", "6c", 0, 0, 0.3328], ["Fe", "18h", 0.1655, 0.8345, 0.2485]], "relaxed_in": "r²SCAN", "starting_structure": "a calculated one from the Alexandria database"}, "ground_state": {"method": "r²SCAN", "program": "our DFT code", "energy_above_hull_meV_per_atom": 212, "magnetic_order": "ferrimagnetic"}, "notes_on_the_results": {"notes": ["Within 1.5 eV of the Fermi level the density of states, per eV and atom and averaged over about 0.1 eV, is highest (1.52) at −0.95 eV. Within 1.5 eV of the Fermi level it is lowest (0.58) at −0.15 eV."]}, "run_times": {"this_property": ["Our DFT code, r²SCAN single point with density of states (12 atoms, 9×9×9 k-mesh, 16×16×16 k-mesh for the density of states, spin-polarised): 2.4 min on 16 vCPUs (Intel Xeon)."]}}